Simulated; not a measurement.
{"formula": "TlCuThSe3", "space_group": "Cmcm", "property": "point defect", "of": {"defect": "Tl vacancy"}, "method": {"name": "r²SCAN+rVV10 supercell at one k-point, searched from several starting structures in PBEsol, corrected for its size, and set against HSE06's band edges", "program": "VASP 6.6.1, with our DFT code for the band edges and the permittivity, and pydefect 0.10.1 for the correction"}, "notes": ["Charges from +1 to −1 were calculated, in a supercell of 48 atoms whose images lie 9.5 Å apart. There, at one mean-value k-point, away from Γ, VASP relaxed five defect structures with PBEsol, and then, with r²SCAN+rVV10, the best at each charge that the defect held. A relaxation stops, often at its first step in the second functional, once it is predicted to gain under 4 meV more in the first or 8 meV in the second, and that gain is counted. One that runs out of steps may have up to 50 meV left. The size correction (after Kumagai and Oba) uses a static permittivity of 15 to 21 by axis.", "The remaining notes are on the crystal's structure and ground state.", "r²SCAN+rVV10 puts Cu's and Ag's filled d levels too high, so such a compound's gap is typically 0.6 to 1.1 eV too narrow, and can close."], "caution": "Some of these results are doubtful; see the notes after them.", "values": {"host_band_gap_eV": 2.26, "stable_charges": [0, -1], "transition_levels": [{"charges": "0/-1", "above_valence_band_eV": 0.03, "below_conduction_band_eV": 2.23, "kind": "shallow acceptor"}], "formation_energy_with_fermi_level_at_valence_band_top_eV": {"0": 1.29, "-1": 1.32}, "formation_energy_with_fermi_level_in_mid_gap_eV": 0.19, "growth_for_these_energies": {"favours_the_defect": "most", "chemical_potentials_from_elements_at_0_K_eV": {"Tl": -0.71}, "in_equilibrium_with": ["solid Cu₂Th₃Se₇ (structure by analogy)", "solid TlCu₂Se₂ from the Materials Project", "solid Th₂Se₅ from the Materials Project"]}, "opposite_growth": {"chemical_potentials_from_elements_at_0_K_eV": {"Tl": -0.27}, "in_equilibrium_with": ["elemental Cu", "solid Tl₂ThSe₃ from Alexandria"], "adds_to_formation_energy_eV": 0.44}}, "structure": {"cell": {"a": 4.173, "b": 14.232, "c": 10.887}, "sites": [["Tl", "4c", 0, 0.2518, 0.25], ["Cu", "4c", 0, 0.5343, 0.25], ["Th", "4a", 0, 0, 0], ["Se", "4c", 0, 0.9328, 0.25], ["Se", "8f", 0, 0.367, 0.5664]], "relaxed_in": "r²SCAN+rVV10", "starting_structure": "a measured one from the Crystallography Open Database"}, "ground_state": {"method": "r²SCAN+rVV10", "program": "our DFT code", "energy_above_hull_meV_per_atom": 0, "magnetic_order": "none"}, "notes_on_the_results": {"notes": ["Aligned by the mean electrostatic potential, HSE06's valence-band top lies 0.33 eV below r²SCAN+rVV10's, and its conduction-band bottom 0.05 eV above r²SCAN+rVV10's, whose gap is 1.88 eV with the supercell's settings. These values leave out spin–orbit coupling, which narrows the ground state's gap by 0.02 eV. Unless it is said below, a deep level stays put while those edges move, so its depth changes by that edge's shift.", "The level (0/−1) is shallow: no deeper state of its hole was found by a search that began in PBEsol, and a hydrogen-like model with a calculated band mass of 0.71 free-electron masses binds it by roughly 0.028 eV.", "At a charge of −1, its 8 nearest Se (at first 3.32 to 3.82 Å away) move by under 0.05 Å on average, and its 3 nearest Cu (at first 3.73 to 4.02 Å away) move by under 0.05 Å on average.", "Much of the conduction-band bottom lies on Th, whose 5f levels r²SCAN+rVV10 misplaces, so the defect's levels are less sure than usual.", "With the Fermi level less than 0.94 eV below the conduction-band bottom its energy is below zero, so it would form until it had pushed the Fermi level back."], "on_the_method": {"known_error": "This sort of defect wasn't checked systematically, but donors' levels deeper than 0.1 eV were 0.4 eV from measured ones on average, and anion vacancies' 0.6 eV; formation energies were 0.5 eV off for Schottky and Frenkel pairs, nearly all in halides, and a like calculation of neutral oxygen vacancies was 0.8 eV off."}}, "run_times": {"this_property": ["Our DFT code, r²SCAN single point, 2 runs (12 atoms): 15 s (48 k-points) and 26 s (144 k-points) on 4 vCPUs (AMD EPYC).", "Our DFT code, r²SCAN single point with band energies (12 atoms, 48 k-points, bands at 52 k-points): 11 s on 16 vCPUs (AMD EPYC).", "Our DFT code, r²SCAN single point with band energies (12 atoms, 48 k-points, bands at 16 k-points): 23 s on 4 vCPUs (AMD EPYC).", "Our DFT code, HSE06 single point with band energies (12 atoms, 48 k-points, bands at 2 k-points): 3.6 min on 16 vCPUs (Intel Xeon).", "Our DFT code, r²SCAN single point with band energies (12 atoms, 81 k-points, bands at 4 k-points): 17 s on 4 vCPUs (Intel Xeon).", "Our DFT code, r²SCAN DFPT Γ-point phonons, permittivity and Born charges with their ground state (12 atoms, 81 k-points, further k-points of its own for the field's response): 50 s on 16 vCPUs (AMD EPYC).", "pydefect, finite-size charge corrections, 6 runs: 1 to 2 s each on 4 vCPUs, summing to 9 s.", "Its runs, timed or not, include those on the perfect crystal, and any on an element, but not those behind its hull of competing phases."]}}